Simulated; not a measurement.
{"formula": "SrBe3O4", "space_group": "P-62c", "property": "point defect", "of": {"defect": "interstitial O"}, "method": {"name": "DD-RSH-CAM supercell at one k-point, with the atoms held where r²SCAN left them after a search in PBEsol, and corrected for its size", "program": "VASP 6.6.1, with our DFT code for the band gap and the permittivities, and pydefect 0.10.1 for the correction"}, "notes": ["Charges from +2 to −2 were calculated, in a supercell of 112 atoms whose images lie 10.0 Å apart. There, at one mean-value k-point, away from Γ, VASP relaxed 16 defect structures with PBEsol, and then, with r²SCAN, the best at each charge that the defect held. A relaxation stops, often at its first step in the second functional, once it is predicted to gain under 4 meV more in the first or 8 meV in the second, and that gain is counted. One that runs out of steps may have up to 50 meV left. The size correction (after Kumagai and Oba) uses a static permittivity of 8.0 to 8.8 by axis.", "Each charge's spin was chosen at a k-point that splits degenerate levels, and in PBEsol unless another came close there, so a higher one may be the true one. Only its likeliest places were calculated, so a lower one may have been missed. Only the nearest neighbours are listed, so longer bonds may be left out.", "The remaining notes are on the crystal's structure and ground state.", "The gap in r²SCAN is typically 20 to 30% too narrow, by our tests."], "caution": "Some of these results are doubtful; see the notes after them.", "structure": {"cell": {"a": 4.587, "c": 8.917}, "sites": [["Sr", "2c", "1/3", "2/3", 0.25], ["Be", "2a", 0, 0, 0], ["Be", "4f", "1/3", "2/3", 0.5711], ["O", "2d", "2/3", "1/3", 0.25], ["O", "6g", 0.3344, 0, 0]], "relaxed_in": "r²SCAN", "starting_structure": "a measured one from the Crystallography Open Database"}, "values": {"host_band_gap_eV": 7.71, "stable_charges": [1, 0, -1, -2], "transition_levels": [{"charges": "+1/0", "above_valence_band_eV": 1.66, "below_conduction_band_eV": 6.05}, {"charges": "0/-1", "above_valence_band_eV": 3.42, "below_conduction_band_eV": 4.3}, {"charges": "-1/-2", "above_valence_band_eV": 3.67, "below_conduction_band_eV": 4.04}]}, "ground_state": {"method": "r²SCAN", "program": "our DFT code", "energy_above_hull_meV_per_atom": 0, "magnetic_order": "none"}, "notes_on_the_results": {"notes": ["VASP then ran DD-RSH-CAM on five of the defect's structures and on the perfect cell, with the atoms held. Those are the states that were stable in r²SCAN or might become so, and the hybrid hasn't tested any other charge. The valence-band top is the perfect cell's highest level, moved by r²SCAN's step from its k-point to the true top, and the gap of 7.7 eV is DD-RSH-CAM's by our DFT code. DD-RSH-CAM's share of exact exchange falls from 100% at short range to 34% at long range, which is the inverse of the crystal's electronic permittivity, and is half way between at 0.3 Å.", "As the Fermi level rises through the gap, the defect's charge goes from +1 to 0, then −1, then −2. (+1/0) lies 1.66 eV above the valence-band top and 6.05 eV below the conduction-band bottom. (0/−1) lies 3.42 eV above the valence-band top and 4.30 eV below the conduction-band bottom. (−1/−2) lies 3.67 eV above the valence-band top and 4.04 eV below the conduction-band bottom.", "Counting from the valence-band top, the study from r²SCAN's energies, in HSE06's gap of 5.7 eV, has (+1/0) at 0.34 eV; (0/−1) at 1.94 eV; (−1/−2) at 2.21 eV. That puts (+1/0) 5.38 eV, (0/−1) 3.79 eV and (−1/−2) 3.52 eV below HSE06's conduction-band bottom.", "At a charge of −2, it has 2 Be at 1.67 Å and 3 Sr at 2.49 Å. At a charge of −1, with one unpaired electron and 78% of the atoms' spin on one O, it has 2 Be at 1.80 Å and 2 Sr at 2.50 to 2.55 Å. At a charge of 0, it has 1 O at 1.51 Å. At a charge of +1, with one unpaired electron and 85% of the atoms' spin on two O, it has 1 O at 1.38 Å and 1 Be at 1.63 Å.", "At a charge of +1, DD-RSH-CAM leaves a force of 3.9 eV/Å, net of any in the perfect cell, on an atom, so that state might gain up to some tenths of an eV by relaxing.", "In the study in r²SCAN, the last hole at a charge of +1 is bound hardly more deeply, if at all, than one that traps itself in the perfect crystal, which gains 0.70 eV with its self-interaction avoided. So it may belong or pass to the host, and that charge may not be stable. In our tests on nine oxides of Zn, Cd or main-group metals, DD-RSH-CAM's gap was always wider than the measured one, by 0.7 eV on average. So this gap may be too wide, and levels may lie nearer one edge or both than is given."], "on_the_method": {"known_error": "This sort of defect wasn't checked systematically, but donors' levels deeper than 0.1 eV were 0.4 eV from measured ones on average, and anion vacancies' 0.2 eV."}}, "run_times": {"this_property": ["Our DFT code, r²SCAN DFPT permittivity and Born charges with their ground state (16 atoms, 75 k-points, further k-points of its own for the field's response): 9 s on 4 vCPUs (AMD EPYC 9R45).", "Our DFT code, RPA@r²SCAN dielectric matrix at one q-point with its ground state (16 atoms, 4 k-points, 678 empty bands, 150 eV screening cutoff): 9 s on 16 vCPUs (Intel Xeon).", "Our DFT code, DD-RSH-CAM single point (16 atoms, 48 k-points): 16 s on 16 vCPUs (Intel Xeon).", "Our DFT code, DD-RSH-CAM's screened stand-in single point with band energies (16 atoms, 48 k-points, bands at 1 k-point): 26 s on 16 vCPUs (Intel Xeon).", "Our DFT code, r²SCAN single point (16 atoms, 75 k-points): 10 s on 4 vCPUs (AMD EPYC).", "Our DFT code, HSE06 single point with band energies (16 atoms, 48 k-points, bands at 1 k-point): 12 s on 16 vCPUs (AMD EPYC).", "Our DFT code, r²SCAN single point with band energies (16 atoms, 196 k-points, bands at 4 k-points): 14 s on 4 vCPUs (Intel Xeon).", "Our DFT code, r²SCAN DFPT Γ-point phonons, permittivity and Born charges with their ground state (16 atoms, 75 k-points, further k-points of its own for the field's response): 21 s on 16 vCPUs (AMD EPYC).", "pydefect, finite-size charge corrections, 19 runs: 2 to 4 s each on 4 vCPUs, summing to 52 s.", "Its runs, timed or not, include those on the perfect crystal, and the semilocal search for the defect's structures."]}}